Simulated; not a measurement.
{"material": "amorphous Si₃₇Ta₃₃Hf₃₀ oxide", "family": "amorphous high-κ oxides", "design": {"base": "Ta", "second": "Hf", "second_percent": 30, "third": "Si", "third_percent": 37, "fourth": null, "fourth_percent": 0, "nitrogen": 0}, "nominal_atomic_percent": {"Hf": 9.48, "O": 68.4, "Si": 11.69, "Ta": 10.43}, "method": "The learned potential PET-MAD-S 1.6 cooled 6 melts of about 100 atoms (starting temperature 4500 K) at 99 K/ps, with its pressure corrected to DFT's, to 45% of their starting temperature, and then to 300 K in a few ps. r²SCAN+rVV10 then relaxed each glass's atoms and volume at 0 K. Springs kept the hot anions from pairing. So fast a quench leaves more disorder than a real glass has, and the composition may really crystallise or unmix. VASP then calculated the cells in r²SCAN+rVV10 at one k-point, without spin. A cell counts as relaxed if no force is over 0.15 eV/Å. A learned potential proposes how the ions follow a strain or a field, and directions in which it slides are pinned. That can leave one cell's modulus a fifth too high. The moduli are Voigt's averages, an upper bound. Neighbours are counted within 1.32 times the cation's usual distance to its three nearest anions, and their means are over the cations. The mean bond length averages each kind of bond's median. The formation energy is from the elements' crystals and molecules, whose runs had their own cutoff and k-meshes, with no correction. The electrons' responses are plain r²SCAN's. The spectrum is of independent electrons on a finer mesh, with the empty bands raised by HSE06's shift. Tauc's line is fitted where α is 30,000 to 200,000 per cm, and no gap is given where it ends well below the cells' lowest transitions. The index is at 633 nm, from ε∞ in a finite field, with that spectrum's dispersion.", "check_against_measurements": {"summary": "Against measurements on dense films and bulk glasses of oxides and oxynitrides, this method's mean error, and its root-mean-square error in a change, were: density 1% low and 5% (45 cases); Young's modulus 18% low and 21% (29 cases); index 1% high and 3% (34 cases); dielectric constant κ 3% low and 37% (76 cases); Tauc gap 13% low and 23% (31 cases, and 1 with no value). Over amorphous materials of all sorts, they were 1% high and 2% for 50 bond lengths, and 1% high and 13% for 53 coordination numbers. No formation energy or thermal conductivity was compared.", "properties": {"density": {"bar": "met", "least_change_taken_as_resolved": "12%"}, "Young's modulus": {"bar": "missed, with an error in a change of 21% (23% among films), against a bar of 11% and 64% for predicting no change", "least_change_taken_as_resolved": "26%"}, "refractive index": {"bar": "missed, with an error in a change of 4.1% among films, against a bar of 3.5% and 19% for predicting no change", "least_change_taken_as_resolved": "7%"}, "dielectric constant κ": {"bar": "missed, with an error in a change of 37% (45% among films), against a bar of 15% and 90% for predicting no change", "least_change_taken_as_resolved": "57%"}, "Tauc gap": {"bar": "missed, with an error in a change of 23%, against a bar of 9% and 39% for predicting no change", "least_change_taken_as_resolved": "26%"}, "mean bond length": {"bar": "missed, with an error in a change of 2.7% among films, against a bar of 2% and 22% for predicting no change", "least_change_taken_as_resolved": "4%"}, "mean coordination number": {"bar": "missed, with an error in a change of 13% (15% among films), against a bar of 10% and 69% for predicting no change", "least_change_taken_as_resolved": "17%"}}}, "density_g_per_cm3": {"mean": 5.935, "standard_error": 0.092, "cells": 6}, "youngs_modulus_gpa": {"mean": 84.1, "standard_error": 3.517, "cells": 6}, "refractive_index": {"mean": 1.851, "standard_error": 0.017, "cells": 4}, "static_dielectric_constant": {"mean": 10.781, "standard_error": 0.713, "cells": 4}, "tauc_gap_ev": {"mean": 5.14, "standard_error": 0.052, "cells": 4}, "mean_coordination": {"mean": 5.0, "standard_error": 0.048, "cells": 6}, "mean_bond_length_angstrom": {"mean": 1.893, "standard_error": 0.006, "cells": 6}, "formation_energy_ev_per_atom": {"mean": -3.161, "standard_error": 0.01, "cells": 6}, "reuss_lower_bound_on_youngs_modulus_gpa": 72.038, "neighbours": {"Hf": {"O": {"number": 5.772, "median_distance_angstrom": 2.07}}, "O": {"Hf": {"number": 0.8, "median_distance_angstrom": 2.07}, "Si": {"number": 0.693, "median_distance_angstrom": 1.624}, "Ta": {"number": 0.818, "median_distance_angstrom": 1.949}}, "Si": {"O": {"number": 4.014, "median_distance_angstrom": 1.624}}, "Ta": {"O": {"number": 5.419, "median_distance_angstrom": 1.949}}}, "spectrum": {"note": "Near and below the gap it includes the defect states that so fast a quench leaves.", "photon_energy_ev": [4.1, 4.6, 5.1, 5.6, 6.1, 6.6, 7.1, 7.6, 8.1], "epsilon_2": [0.0, 0.0, 0.033, 0.305, 1.248, 2.315, 3.018, 3.173, 3.27]}, "notes_on_the_results": {"remarks": ["HSE06's highest filled and lowest empty levels at Γ, which may be a defect's, lie 5.18, 4.94, 4.88, 5.11 eV apart in the cells. It puts the six levels on each side of the gap 1.10 eV further apart, on average, than r²SCAN does.", "Tauc's line is fitted to the cells' mean r²SCAN spectrum of independent electrons, raised by that much, where α is 30,000 to 200,000 cm⁻¹. α first reaches 10,000 cm⁻¹ at 5.25 eV and 100,000 cm⁻¹ at 5.90 eV.", "The cells' own indices are 1.878, 1.822, 1.883, 1.818, and those cells' mean density is 5.982 g/cm³."]}, "run_times": ["melt and quench on the learned potential PET-MAD-S 1.6 (with VASP's single points, to correct its pressure), 6 runs (98 to 102 atoms): 8,945 to 10,144 s each on 4 vCPUs (AMD EPYC).", "r²SCAN+rVV10 relaxation in VASP, 6 runs (98 to 102 atoms): 297 to 1,402 s each on 16 vCPUs (AMD EPYC, Intel Xeon).", "r²SCAN response to a field in VASP, 4 runs (98 to 102 atoms): 1,187 to 2,396 s each on 16 vCPUs (AMD EPYC, Intel Xeon).", "r²SCAN+rVV10 force constants in VASP, 4 runs (98 to 102 atoms): 445 to 641 s each on 16 vCPUs (AMD EPYC, Intel Xeon).", "r²SCAN+rVV10 elastic constants in VASP, 6 runs (98 to 102 atoms): 928 to 1,579 s each on 16 vCPUs (AMD EPYC, Intel Xeon).", "HSE06 levels in VASP, 4 runs (98 to 102 atoms): 267 to 367 s each on 16 vCPUs (AMD EPYC, Intel Xeon).", "r²SCAN optical spectrum in VASP, 4 runs (98 to 102 atoms): 680 to 1,029 s each on 16 vCPUs (AMD EPYC, Intel Xeon).", "r²SCAN response to a field in VASP (again, by damped steps, as the Born charges had missed their sum rule) (101 atoms): 1,777 s on 16 vCPUs (AMD EPYC)."]}